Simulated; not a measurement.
{"material": "amorphous Ge₂₁As₉Se₇₀", "nominal_atomic_percent": {"As": 9.0, "Ge": 21.0, "Se": 70.0}, "how_its_cells_were_made": "A learned potential (a NEP) cooled 6 melts of about 100 atoms (starting temperature 1200 K) at 0.7 K/ps, under 0.3 GPa, and another, PET-MAD, annealed them. VASP, in r²SCAN+rVV10 without spin, then relaxed each glass's atoms and volume at 0 K. The melts were cooled under a load, which was chosen to bring six trial glasses near their measured densities. So fast a quench leaves more disorder than a real glass has, and the composition may really crystallise or unmix.", "cell": "Number 5 of 6. One cell's values scatter about the glass's.", "atoms_in_the_cell": {"As": 8, "Ge": 21, "Se": 69}, "structure": {"method": "A learned potential's quench, last relaxed in r²SCAN+rVV10 by our DFT code.", "cubic_cell_side_angstrom": 14.416, "positions_angstrom": {"As": [[8.16, 11.96, 13.04], [4.91, 8.31, 3.66], [3.47, 2.29, 10.08], [7.13, 5.6, 4.68], [2.52, 4.29, 7.4], [11.13, 13.74, 0.02], [1.33, 11.24, 14.35], [3.2, 9.61, 10.93]], "Ge": [[14.38, 1.41, 8.24], [7.18, 2.21, 10.62], [9.23, 14.17, 4.74], [0.28, 8.99, 12.47], [7.08, 6.56, 0.59], [2.54, 12.42, 3.73], [9.41, 2.74, 5.01], [5.3, 4.51, 12.54], [5.33, 12.52, 0.82], [7.57, 8.78, 6.14], [3.86, 1.31, 4.05], [2.89, 5.1, 3.87], [1.9, 3.28, 13.31], [2.05, 14.21, 6.73], [13.68, 4.36, 1.03], [10.05, 4.37, 9.97], [10.17, 11.47, 6.4], [10.14, 5.18, 1.6], [12.92, 8.82, 9.39], [5.84, 10.24, 9.19], [10.19, 1.5, 12.24]], "Se": [[6.54, 6.53, 12.7], [12.2, 6.88, 8.2], [1.18, 4.52, 5.4], [0.78, 11.29, 11.96], [1.53, 14.18, 9.05], [10.55, 6.84, 14.38], [10.52, 12.27, 4.19], [12.23, 0.37, 12.54], [7.86, 4.44, 1.39], [11.56, 3.31, 1.37], [0.6, 11.13, 3.16], [2.06, 7.58, 11.91], [2.02, 0.2, 3.04], [10.5, 11.61, 13.48], [0.56, 9.44, 8.36], [4.61, 6.28, 5.17], [14.04, 5.9, 2.83], [7.2, 3.39, 5.63], [7.26, 8.7, 3.77], [4.36, 11.91, 9.67], [0.54, 3.68, 8.65], [3.98, 9.98, 13.23], [9.88, 9.13, 6.47], [0.79, 7.62, 6.93], [5.99, 0.54, 3.31], [2.47, 6.54, 8.22], [12.23, 11.93, 7.45], [8.15, 10.38, 9.87], [14.41, 0.69, 5.96], [5.37, 0.48, 1.05], [0.05, 9.24, 0.39], [4.46, 12.31, 13.05], [2.85, 12.1, 6.07], [10.13, 6.19, 3.83], [11.82, 10.93, 9.53], [3.84, 1.35, 6.41], [0.76, 2.55, 0.87], [7.73, 4.23, 9.48], [4.46, 11.39, 2.76], [4.14, 3.36, 2.89], [9.33, 1.4, 3.03], [12.57, 8.32, 11.68], [0.2, 4.24, 11.95], [12.24, 1.33, 9.32], [5.45, 0.96, 9.64], [8.83, 8.18, 0.85], [11.46, 3.33, 8.32], [2.82, 1.38, 12.27], [7.17, 13.2, 5.5], [13.52, 12.77, 2.47], [4.97, 7.42, 1.43], [6.62, 2.56, 12.9], [5.01, 8.22, 10.08], [7.59, 6.5, 6.84], [9.07, 0.69, 14.14], [5.78, 10.1, 6.79], [7.49, 11.55, 0.94], [3.57, 4.77, 14.12], [8.99, 0.71, 10.36], [10.06, 1.07, 6.53], [10.58, 3.85, 12.2], [1.82, 6.54, 2.26], [13.87, 5.76, 13.56], [4.32, 4.54, 10.39], [14.08, 13.05, 0.17], [11.07, 4.46, 5.09], [7.97, 9.71, 12.11], [8.38, 12.64, 7.46], [10.19, 6.71, 9.47]]}}, "density": {"method": "The volume that VASP's r²SCAN+rVV10 gave after the learned potential's quench.", "known_error": "It was about 4% under the measured density in 32 chalcogenide glasses and films.", "g_per_cm3": 4.2}, "thermal_conductivity": {"method": "Calculated by the harmonic theory of Allen and Feldman, in r²SCAN+rVV10 without spin, by our plane-wave PAW DFT code. That relaxed the cell's atoms again at its volume, to 0.003 eV/Å, and found its force constants by perturbation theory, at 300 eV and Γ. They were interpolated to 4×4×4 wavevectors, with the long-ranged forces of the Born charges. A mode's diffusivity sums its couplings to the others by the heat flux, and we gave that sum's delta function a Gaussian's standard deviation of 0.4 meV, which is four spacings of the lower half of the modes. The modes have Bose–Einstein statistics, and the structure is frozen at every temperature. Anharmonicity, the long free paths of sound waves, any electrons' heat and a film's interfaces are left out.", "known_error": "It usually reads low, and it failed its check on changes. For about 35 chalcogenide glasses and films at room temperature, it gave a median of about 0.75 of the measured value, and 0.6 to 1.15 for eight in ten. Most bulk selenides read about 0.7, as did Ge₂Sb₂Te₅, the best-measured film, while one laboratory's films and two Te-rich glasses mostly read high. It followed the changes among bulk Ge–Ga–Se glasses, but among like tellurides it did worse than assuming none. Other temperatures are unchecked, and many such glasses soften or crystallise below 600 K.", "at_300_k_w_per_m_k": 0.144, "along_x_y_and_z_at_300_k_w_per_m_k": [0.159, 0.126, 0.146], "by_temperature_w_per_m_k": {"100 K": 0.128, "150 K": 0.136, "200 K": 0.14, "250 K": 0.142, "300 K": 0.144, "400 K": 0.145, "500 K": 0.145, "600 K": 0.146}}, "dielectric_response": {"method": "Perturbation theory in r²SCAN+rVV10 by our DFT code, on one shifted k-point, with the ions' part from the harmonic modes at Γ. One soft mode can dominate that part in a cell.", "known_error": "These weren't checked against measurements, and defect levels in a quenched cell's gap can inflate them. In 99 chalcogenide cells the electronic constant was a median 6% above that of a method in VASP, and the static one 9%.", "electronic_dielectric_constant": 6.6, "static_dielectric_constant": 9.97, "mean_born_charges_e": {"As": 2.09, "Ge": 2.41, "Se": -0.98}}, "run_times": ["r²SCAN+rVV10 relaxation, perturbation theory with a field and Allen–Feldman sums in our DFT code (98 atoms): 974 s on 16 vCPUs (AMD EPYC)."]}